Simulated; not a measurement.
{"formula": "Mg2GeSe4", "space_group": "Pnma", "property": "point defect", "of": {"defect": "F on Se's site", "site": ["Se", "8d", 0.168, 0.5157, 0.2458]}, "method": {"name": "r²SCAN supercell at one k-point, searched from several starting structures in PBEsol, corrected for its size, and set against HSE06's band edges", "program": "VASP 6.6.1, with our DFT code for the band edges and the permittivity, and pydefect 0.10.1 for the correction", "known_error": "Twenty donors' levels were 0.15 eV from measured ones on average, but the seven deeper than 0.1 eV were 0.4 off and the worst 1.4; formation energies were 0.5 eV off for Schottky and Frenkel pairs, nearly all in halides, and a like calculation of neutral oxygen vacancies was 0.8 eV off."}, "notes": ["F₂ is taken as no richer than at 1000 K and 1 bar, and all else is at 0 K.", "The remaining notes are on the crystal's structure and ground state.", "The gap in r²SCAN is typically 20 to 30% too narrow, by our tests."], "caution": "Some of these results are doubtful; see the notes after them.", "structure": {"cell": {"a": 13.503, "b": 7.856, "c": 6.341}, "sites": [["Mg", "4a", 0, 0, 0], ["Mg", "4c", 0.2312, 0.25, 0.4968], ["Ge", "4c", 0.4116, 0.25, 0.9108], ["Se", "4c", 0.0709, 0.25, 0.748], ["Se", "4c", 0.4073, 0.25, 0.2787], ["Se", "8d", 0.168, 0.5157, 0.2458]], "relaxed_in": "r²SCAN", "starting_structure": "a calculated one from the Materials Project"}, "values": {"host_band_gap_eV": 2.43, "stable_charges": [1, 0, -1], "transition_levels": [{"charges": "+1/0", "above_valence_band_eV": 1.32, "below_conduction_band_eV": 1.11}, {"charges": "0/-1", "above_valence_band_eV": 1.38, "below_conduction_band_eV": 1.05}], "formation_energy_with_fermi_level_at_valence_band_top_eV": {"+1": 0.66, "0": 1.97, "-1": 3.35}, "formation_energy_with_fermi_level_in_mid_gap_eV": 1.87, "growth_for_these_energies": {"favours_the_defect": "most", "chemical_potentials_from_elements_at_0_K_eV": {"F": -4.49, "Se": -0.48}, "in_equilibrium_with": ["elemental Ge", "solid MgF₂ from the Materials Project"]}, "unpaired_electrons": {"+1": 0, "0": 1, "-1": 0}, "capture_of_a_carrier": {"charge_before": 0, "captures": "hole", "zero_phonon_line_eV": 1.32, "relaxation_energy_eV": 0.89, "mean_phonon_energy_meV": 18, "huang_rhys_factor": 50.2, "classical_barrier_to_nonradiative_capture_eV": 0.05, "emission_peak_if_radiative_eV": null, "emission_width_at_300_K_eV": null}}, "ground_state": {"method": "r²SCAN", "program": "our DFT code", "energy_above_hull_meV_per_atom": 0, "magnetic_order": "none"}, "notes_on_the_results": {"notes": ["Charges from +1 to −1 were calculated, in a supercell of 56 atoms whose images lie 10.1 Å apart. There, at one mean-value k-point, away from Γ, VASP relaxed 14 defect structures with PBEsol, and then, with r²SCAN, the best at each charge that the defect held. A relaxation stops, often at its first step in the second functional, once it is predicted to gain under 4 meV more in the first or 8 meV in the second, and that gain is counted. One that runs out of steps may have up to 50 meV left. The size correction (after Kumagai and Oba) uses a static permittivity of 9.8 to 11.5 by axis. Of three sites it is on the one that is lowest at a charge of +1, by 0.03 and 0.07 eV in PBEsol. Its other charges were started only there, and on another site its levels may differ.", "Aligned by the mean electrostatic potential, HSE06's valence-band top lies 0.34 eV below r²SCAN's, and its conduction-band bottom 0.22 eV above r²SCAN's, whose gap is 1.87 eV with the supercell's settings. Unless it is said below, a deep level stays put while those edges move, so its depth changes by that edge's shift.", "At a charge of +1, it has 1 Ge at 1.95 Å and 2 Mg at 2.18 to 2.93 Å, where Se had 1 Ge at 2.38 Å and 3 Mg at 2.76 to 2.78 Å (of which 1 Mg is now 3.75 Å away), and lies 0.8 Å off the site. At a charge of 0, with one unpaired electron and 59% of the atoms' spin on one Ge and one Se, it has 2 Mg at 1.95 to 1.98 Å, where Se had 1 Ge at 2.38 Å and 3 Mg at 2.76 to 2.78 Å (of which 1 Mg is now 3.92 Å away and 1 Ge is now 2.98 Å away), and lies 0.9 Å off the site. At a charge of −1, it has 2 Mg at 1.93 to 1.96 Å, where Se had 1 Ge at 2.38 Å and 3 Mg at 2.76 to 2.78 Å (of which 1 Mg is now 4.04 Å away and 1 Ge is now 2.92 Å away), and lies 1.2 Å off the site.", "At a charge of 0 the defect can capture a hole from the valence-band top, which frees 1.32 eV. The atoms then move, by 10.9 amu^½ Å in mass-weighted distance, and give 0.89 eV to phonons, so the emission peaks at 0.43 eV. Of that relaxation, 0.11 eV is the correction for the cell's size, mostly for the ions' polarisation beyond it. The motion and its forces are only those within the cell. By the forces that set off that motion, the phonons' mean energy is 18 meV, and so the Huang–Rhys factor is 50. That makes the band 0.30 eV wide at half its height in the cold, and 0.51 eV at 300 K. The two states' parabolas cross 0.05 eV up, which is the classical barrier to capture without light. Any error in HSE06's gap passes into these energies. Stiff modes rule the phonons' mean energy, so the Huang–Rhys factor is a lower bound. By these energies so much of what the capture frees goes to phonons that it would hardly give light, so its peak and width are only for information. In our tests in GaN, this method's emission peaks were 0.15 to 0.9 eV too low.", "The charge 0 is stable by only 0.03 eV, which is within this method's error, so it may not be stable at all. Only the nearest neighbours are listed, so longer bonds may be left out. HSE06 often makes so wide a gap too narrow, by a few tenths of an eV or, in the widest, by over 2 eV, so levels may lie further from one edge or both than is given, and one just inside the true gap may be missed. The edges' error also passes into the formation energies of charged states, and of those with a shallow or localised carrier.", "The remaining notes are on the crystal's structure and ground state.", "Learned potentials relaxed some other structures of this formula and put them higher, and DFT didn't calculate them, so one may still be lower."]}, "run_times": {"this_property": ["Our DFT code, r²SCAN single point (28 atoms, 18 k-points): 24 s on 4 vCPUs (AMD EPYC).", "Our DFT code, HSE06 single point with band energies (28 atoms, 18 k-points, bands at 1 k-point): 2.7 min on 32 vCPUs (AMD EPYC).", "Our DFT code, r²SCAN single point with band energies (28 atoms, 32 k-points, bands at 4 k-points): 13 s on 16 vCPUs (AMD EPYC).", "Our DFT code, r²SCAN DFPT Γ-point phonons, permittivity and Born charges with their ground state (28 atoms, 24 k-points, further k-points of its own for the field's response): 5.5 min on 16 vCPUs (AMD EPYC).", "pydefect, finite-size charge corrections, 14 runs: 2 to 3 s each on 4 vCPUs, summing to 35 s.", "Its runs, timed or not, include those on the perfect crystal, and any on an element, but not those behind its hull of competing phases."]}}